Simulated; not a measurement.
{"formula": "Al(OH)2Cl·2H2O", "space_group": "C2/c", "property": "Seebeck coefficient against doping and temperature", "of": {"carriers": "holes"}, "method": {"name": "Boltzmann equation at a constant relaxation time, on HSE06's bands with spin–orbit coupling", "program": "The DFT code and BoltzTraP2 26.3.1", "known_error": "In our only tests with gaps over 1 eV in r²SCAN, on three oxides and TiCoSb, whose gaps reach 2.2 eV, it fell short of all 14 measured coefficients, typically by a third. Our tests had bands that were fitted to HSE06's levels at fewer k-points."}, "notes": ["Each mass is that of one parabolic band with as many holes and the same conductivity or Seebeck coefficient.", "The values without an axis are for grains of all orientations side by side. In so low a symmetry the axes are the conductivity's principal ones, which are found anew at each doping and temperature.", "While one sign of carrier conducts, the coefficient depends on how the relaxation time changes with energy, and not on its length. The second set of values has scattering in proportion to the density of states, which in doped crystals missed measurements by more, nearly always falling short, and sometimes had the wrong sign.", "Doping only moves the Fermi level in the static crystal's bands, which is crude at 10²¹ per cm³. Phonon drag and polarons are left out, and whether the crystal can be so doped or so heated isn't calculated.", "The remaining notes are on the crystal's structure and ground state.", "The gap in r²SCAN+rVV10 is typically 20 to 30% too narrow, by our tests."], "caution": "Some of these results are doubtful; see the notes after them.", "values": {"net_doping_per_cm3": [1e+18, 1e+19, 1e+20, 1e+21], "seebeck_coefficient_microvolt_per_K": {"300 K": [817, 618, 420, 223], "600 K": [876, 678, 480, 281], "900 K": [911, 712, 514, 316]}, "seebeck_coefficient_with_scattering_by_density_of_states_microvolt_per_K": {"300 K": [781, 583, 385, 190], "600 K": [863, 664, 466, 269], "900 K": [912, 713, 515, 318]}, "seebeck_coefficient_by_axis_microvolt_per_K": {"best conducting": {"300 K": [817, 618, 420, 223], "600 K": [884, 685, 487, 290], "900 K": [922, 723, 525, 327]}, "second": {"300 K": [818, 620, 422, 225], "600 K": [876, 678, 480, 281], "900 K": [907, 708, 510, 311]}, "third": {"300 K": [815, 617, 419, 221], "600 K": [862, 664, 465, 266], "900 K": [893, 695, 496, 298]}}, "conductivity_over_relaxation_time_1e18_per_ohm_m_s": {"300 K": [0.0018, 0.018, 0.18, 1.7], "600 K": [0.00097, 0.0097, 0.096, 0.92], "900 K": [0.00068, 0.0068, 0.068, 0.66]}, "conductivity_over_relaxation_time_by_axis_1e18_per_ohm_m_s": {"best conducting": {"300 K": [0.0025, 0.025, 0.24, 2.2], "600 K": [0.0013, 0.013, 0.13, 1.3], "900 K": [0.00099, 0.0099, 0.098, 0.96]}, "second": {"300 K": [0.0016, 0.016, 0.16, 1.4], "600 K": [0.00086, 0.0086, 0.085, 0.82], "900 K": [0.0006, 0.006, 0.06, 0.58]}, "third": {"300 K": [0.0014, 0.014, 0.14, 1.3], "600 K": [0.00071, 0.0071, 0.07, 0.67], "900 K": [0.00046, 0.0046, 0.046, 0.44]}}, "fermi_level_below_the_valence_band_top_eV": {"300 K": [-0.2, -0.14, -0.08, -0.02], "600 K": [-0.45, -0.33, -0.22, -0.09], "900 K": [-0.72, -0.54, -0.36, -0.18]}, "conductivity_mass_in_electron_masses": {"300 K": [15, 16, 16, 17], "600 K": [29, 29, 29, 31], "900 K": [41, 41, 41, 43]}, "seebeck_mass_in_electron_masses": {"300 K": [12, 12, 12, 12], "600 K": [9.7, 9.7, 9.7, 9.4], "900 K": [8.4, 8.4, 8.4, 8.3]}, "highest_power_factor_over_relaxation_time_1e10_W_per_m_K2_s": {"300 K": 8.2, "600 K": 7.3, "900 K": 6.6}, "doping_at_that_power_factor_per_cm3": {"300 K": 1e+21, "600 K": 1e+21, "900 K": 1e+21}, "seebeck_coefficient_at_that_power_factor_microvolt_per_K": {"300 K": 223, "600 K": 281, "900 K": 316}, "gap_of_these_bands_eV": 7.05}, "structure": {"cell": {"a": 8.731, "b": 13.146, "c": 5.123, "beta": 124.44}, "sites": [["Al", "4e", 0, 0.0506, 0.25], ["O", "8f", 0.1399, 0.0399, 0.6851], ["O", "8f", 0.1503, 0.1642, 0.2705], ["H", "8f", 0.0906, 0.2166, 0.1055], ["H", "8f", 0.2492, 0.0769, 0.8429], ["H", "8f", 0.268, 0.1502, 0.2961], ["Cl", "4e", 0, 0.6648, 0.25]], "relaxed_in": "r²SCAN+rVV10", "starting_structure": "a measured one from the Crystallography Open Database"}, "ground_state": {"method": "r²SCAN+rVV10", "program": "dft", "energy_above_hull_meV_per_atom": 8, "magnetic_order": "none"}, "notes_on_the_results": {"notes": ["The holes are so heavy that they may hop rather than move in bands, which the calculation assumes.", "HSE06's levels were calculated at every k-point. A rough fit to them, from r²SCAN's bands, served only to choose the first of those k-points.", "The bands have a gap of 7.05 eV, against a gap of 5.92 eV in r²SCAN with spin–orbit coupling.", "Within 0.3 eV of their top, the valence bands have maxima at a point near k = (0.24, 0, −0.2) (2 valleys), at the zone-boundary point k = (0.5, 0.5, 0) (one valley), at Γ (one valley, 0.04 eV lower), at Γ (one valley, 0.08 eV lower) and further off at other points. Here k is in the reciprocal axes of the conventional cell. Valleys with a barrier of under 15 meV between them count as one. Where two bands cross, the interpolation can make the crossing look like a valley.", "The sums count the calculated bands' states within 1.2 eV of the band edges, with BoltzTraP2's limit on the Fermi function's argument (fd._FD_XMAX) set to 60. For the second set, our script finds the mean squared velocity at each energy in bins of 0.005 meV, on up to eight randomly shifted k-meshes.", "BoltzTraP2 interpolated the bands from 132 k-points that symmetry leaves distinct, and misses further points near the edges by about 2 meV. As a check, the sums were repeated with those further points in the interpolation, with other random shifts. That changes the given tables of Seebeck coefficients and conductivities by 3% or less, with a coefficient's size taken as at least 86 μV/K and at most 500.", "The highest power factor is sought among the dopings of 10¹⁷ to 10²¹ per cm³ that give the coefficient the carriers' own sign, and leave the Fermi level within 0.5 eV of the gap. At 300, 600 and 900 K it is still rising at one of those limits."]}, "run_times": {"this_property": ["r²SCAN single point (24 atoms, 45 k-points): 9 s on 4 vCPUs (AMD EPYC).", "r²SCAN single point (24 atoms, 160 k-points): 7 s on 16 vCPUs (AMD EPYC).", "r²SCAN single point with band energies (24 atoms, 45 k-points, bands at 97 k-points): 8 s on 16 vCPUs (AMD EPYC).", "r²SCAN single point with band energies (24 atoms, 45 k-points, bands at 12 k-points): 11 s on 4 vCPUs (AMD EPYC).", "r²SCAN+SOC single point with band energies, 5 runs (24 atoms, 45 k-points): from 8 s (bands at 11 k-points) to 20 s (bands at 80 k-points) on 16 vCPUs (AMD EPYC), summing to 69 s.", "Gaussian-process model of a hybrid's correction to the bands, 4 runs: 1 to 2 s each on 4 vCPUs (AMD EPYC), summing to 7 s.", "HSE06+SOC single point with band energies, 3 runs (24 atoms, 24 k-points, light settings): from 65 s to 76 s (both of those: bands at 15 k-points) on 16 vCPUs (AMD EPYC), summing to 3.5 min.", "HSE06+SOC single point with band energies (24 atoms, 24 k-points, bands at 168 k-points, light settings): 36 min on 16 vCPUs (Intel Xeon).", "BoltzTraP2, band interpolation and Boltzmann transport, 2 runs (24 atoms, 12 bands): 27 s (132 irreducible k-points) and 32 s (168 irreducible k-points) on 4 vCPUs (AMD EPYC).", "BoltzTraP2, band interpolation and search for valleys (24 atoms, 12 bands, 132 irreducible k-points): 4 s on 4 vCPUs (AMD EPYC).", "Together these used 11 vCPU-hours."]}}